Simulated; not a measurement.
{"formula": "C6H8CuIN2", "space_group": "P2_1/c", "property": "Bader charges", "method": {"name": "r²SCAN+rVV10, with Bader's analysis of the density", "program": "our DFT code", "known_error": "In our tests on over 100 crystals, our DFT code's and VASP's mean charges of an element differed by 0.01 e in the median, and by about 0.3 e at most, in perchlorates, where our DFT code's match a calculation with all the electrons."}, "notes": ["Sites are numbered by element in the order of the structure's list, and are given only where an element's atoms differ by 0.05 e or more.", "A Bader charge is not an oxidation state: in a salt it's usually smaller, and in an alloy it also counts how the atoms share the space.", "Our own script averages the atoms' charges, and gives any maximum of the density on a bond between two like atoms of a non-metal or metalloid to those atoms.", "The values leave out spin–orbit coupling.", "The remaining notes are on the crystal's structure and ground state.", "r²SCAN binds monovalent Cu in halides too weakly against divalent Cu and the metal, by 0.3 to 0.5 eV for each Cu atom in our tests against measurement. So it makes the real CuCl, CuBr and CuI unstable, and halides with less Cu too stable.", "r²SCAN+rVV10 puts Cu's and Ag's filled d levels too high, so such a compound's gap is typically 0.6 to 1.1 eV too narrow, and can close."], "values": {"mean_charges_e": {"N": -1.22, "H": 0.15, "Cu": 0.52, "C": 0.21, "I": -0.54}, "charges_of_unlike_sites_e": {"N1": -1.12, "N2": -1.32, "H1": 0.4, "H2": 0.39, "H3": 0.09, "H4": 0.04, "H5": 0.08, "H6": 0.05, "H7": 0.06, "H8": 0.08, "C1": 0.51, "C2": 0.36, "C3": 0.53, "C4": -0.05, "C5": -0.03, "C6": -0.02}, "mean_basin_volumes_Å3": {"N": 12.7, "H": 5.7, "Cu": 14.0, "C": 10.1, "I": 46.4}}, "structure": {"cell": {"a": 8.268, "b": 13.621, "c": 7.013, "beta": 99.2}, "sites": [["N", "4e", 0.1345, 0.0817, 0.1578], ["N", "4e", 0.2674, 0.5771, 0.3254], ["H", "4e", 0.116, 0.1549, 0.1315], ["H", "4e", 0.1263, 0.0495, 0.025], ["H", "4e", 0.168, 0.6552, 0.5325], ["H", "4e", 0.3082, 0.5114, 0.8102], ["H", "4e", 0.3134, 0.1873, 0.9475], ["H", "4e", 0.304, 0.1082, 0.4024], ["H", "4e", 0.3916, 0.5026, 0.1388], ["H", "4e", 0.4306, 0.7269, 0.6856], ["Cu", "4e", 0.0475, 0.5374, 0.1821], ["C", "4e", 0.2799, 0.6387, 0.477], ["C", "4e", 0.2982, 0.0661, 0.2682], ["C", "4e", 0.4054, 0.5548, 0.2572], ["C", "4e", 0.4306, 0.1569, 0.0129], ["C", "4e", 0.4279, 0.6789, 0.562], ["C", "4e", 0.4414, 0.0934, 0.1703], ["I", "4e", 0.0161, 0.1504, 0.6257]], "relaxed_in": "r²SCAN+rVV10", "starting_structure": "a measured one from the Crystallography Open Database"}, "ground_state": {"method": "r²SCAN+rVV10", "program": "our DFT code", "energy_above_hull_meV_per_atom": 173, "magnetic_order": "none"}, "notes_on_the_results": {"notes": ["The remaining notes are on the crystal's structure and ground state.", "Its volume ends 6% smaller than in the measured structure from which it began. The calculation leaves out thermal and zero-point expansion."]}, "run_times": {"this_property": ["Our DFT code, r²SCAN+rVV10 single point with Bader charges (72 atoms, 60 k-points): 38 s on 16 vCPUs (AMD EPYC)."]}}